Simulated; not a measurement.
{"what": "Modifying a surface, as before an etch: added O, on bare NiSi(010), in the setting Pnma, whose b is the shortest axis", "coverage": "16 O atoms in the cell, which is 14.2 per nm², or 4 for each (1×1) cell of the unreconstructed face", "series": "The coverage changes, through 1, 4, 8, 12, 16, 24 and 32 in the cell.", "method": "Plane-wave PAW DFT in our DFT code, with a smooth cutoff centred on 570 eV, a shifted 3×3 mesh, a dipole correction, and Gaussian smearing of 0.2 eV, extrapolated to zero. Slabs and gases were relaxed in r²SCAN+rVV10. RPBE and rev-vdW-DF2 are single points on the r²SCAN+rVV10 structures and lattice, and of those only rev-vdW-DF2 has dispersion. The cell keeps the untreated lattice, so a modified layer can be strained. Energies have no zero-point, thermal or spin–orbit terms, and none is a barrier. Each slab's energy had a search for lower electronic states, spin-polarised ones included. Each gas is the lowest of a few shapes, in each functional's own lowest spin, which needn't be the measured ground state.", "starting_surface": "Ni₄₀Si₄₀, over 112.9 Å². The slab was cut from the bulk crystal, with 5 atomic layers. The lowest 2 are held at the bulk's places. This five-layer slab takes a (1×2) distortion of up to 0.5 Å, which is calculated and not a measured one, and an adsorbate can change it.", "search": "Basin hopping with short anneals, on the learned potentials PET-MAD-XS and PET-MAD-S (1.6), which have no spin, tried 16,788 structures, with the added atoms on the surface, in its bonds and beneath it. From the lowest, 200 more were tried on another learned potential. The lowest structures at a neighbouring coverage (after a further search) and with other added elements were also tried here, first on a learned potential. The surface's own atoms could move, but none was added or lost. A structure didn't count if a molecule had come off, if two like added atoms had bonded, if one lay among the held atoms, or if it stood over 6 Å above the starting top. DFT calculated 19 of them and relaxed 3, with PET-MAD-S choosing the optimiser's steps. DFT ranked them without spin, apart from the few that had a search for lower states, and then tried 18 of the others again with spin. The lowest in this cell needn't be the real surface's form, nor one that it can reach.", "known_errors": "This surface's values haven't been checked against measurements. On elemental metals, r²SCAN+rVV10 overbound 14 measured adatoms by a mean 12% of their bonds (0.41 eV), and RPBE erred by 5%. Against nine measured enthalpies of reactions among main-group gases, the bare electronic energies were off by a mean 2% (0.16 eV) in r²SCAN+rVV10, 8% in RPBE, 5% in rev-vdW-DF2 and 2% in HSE06. Against four of tungsten's fluorides, which also lack spin–orbit coupling, r²SCAN+rVV10 overbound by a mean 7% (0.9 eV). Removal energies haven't been checked against measurements, and aren't etch rates. They can jump by several eV between coverages, with how well the hole heals. Of about 1,600 whose remaining atoms another calculation also reached, a fifth were over 10% lower with the rest in its lowest known form. RPBE's removal energies can be far below the others'. In one test each on Si, TiN and HfO₂, relaxing the slabs in RPBE at its own volume raised them by 1, 5 and 19% (up to 0.65 eV), which closed under a fifth of that difference. A second search, twice as hard and from another seed, ended over 0.05 eV a cell above or below the first in 3 of 78 plain overlayers, and in 33 of 76 rebuilt layers. Those 33 differed by a median 3% of the mean reaction energy (0.04 eV), and four by over 10%. On the same structures and one k-point, VASP differed from our DFT code by a mean 0.7% in both 173 reaction energies (0.01 eV) and 100 removal energies (0.03 eV). Lower structures can still have been missed. A rebuilt layer's shift of levels depends on the structure that its search ended in, which all the methods share. In 76 such layers a second search moved it by a mean 22% (0.24 eV) in r²SCAN+rVV10, and by up to 2 eV, with a change of sign. It moved 78 plain overlayers' shifts by a mean 4%, and seven of those by 0.05 to 0.5 eV.", "lowest_structure_in_r²SCAN+rVV10": "Back bonds broken in the cell: 45. Added atoms that lie beneath a neighbour: 2. Atoms other than H, N, O, S and halogens that lie over 1.2 Å from the starting places that they best match: 10 Ni (up to 2.2 Å) and 8 Si (up to 3.6 Å; 5 lifted by over 1.5 Å, and at most 2.3). With so many moved, another matching of the atoms could give far fewer broken and new bonds. New bonds among the surface's own atoms: 17 Ni–Ni, 22 Ni–Si and 2 Si–Si.", "reaction_energies_eV (negative is downhill)": [{"reaction": "1/2 O₂(g) → O(surface)", "mean_from_the_starting_surface": {"r²SCAN+rVV10": -4.12, "RPBE": -3.47, "rev-vdW-DF2": -3.91}, "methods_on_its_sign": "they agree", "mean_from_12_to_16_in_the_cell": {"r²SCAN+rVV10": -4.22, "RPBE": -3.51, "rev-vdW-DF2": -3.98}}, {"reaction": "O(g) → O(surface)", "mean_from_the_starting_surface": {"r²SCAN+rVV10": -6.96, "RPBE": -6.37, "rev-vdW-DF2": -6.99}, "methods_on_its_sign": "they agree"}, {"reaction": "H₂O(g) → O(surface) + H₂(g)", "mean_from_the_starting_surface": {"r²SCAN+rVV10": -1.64, "RPBE": -1.11, "rev-vdW-DF2": -1.49}, "methods_on_its_sign": "they agree"}], "taking_off_an_atom": {"about": "The energy to take one atom of the surface into the gas, alone or with ligands from within 5 Å. PET-MAD-S ranked up to 12 unlike atoms that have enough within that reach, mostly with only their own and the nearest others, and DFT relaxed what the easiest of those left behind. That had no further search, so each value is an upper bound on its reaction's energy in this cell. A lone atom was taken from a modified site. Bonds and moves are net changes, since a like atom can drop into the hole. Only these products were tried.", "from_this_surface": [{"leaves_as": "Ni(g)", "its_unpaired_electrons_in_r²SCAN+rVV10": 2, "energy_eV": {"r²SCAN+rVV10": 5.71, "RPBE": 4.79, "rev-vdW-DF2": 5.65}, "methods_on_the_sign": "they agree", "bonds_cut": {"Ni–Ni": 1, "Ni–Si": 3, "Ni–O": 1}, "atoms_tried": 1, "largest_move_of_the_rest_Å": 0.35}, {"leaves_as": "NiO(g)", "its_unpaired_electrons_in_r²SCAN+rVV10": 2, "energy_eV": {"r²SCAN+rVV10": 8.16, "RPBE": 6.54, "rev-vdW-DF2": 7.64}, "methods_on_the_sign": "they agree", "bonds_cut": {"Ni–Si": 3, "Ni–Ni": 1, "Si–O": 2}, "net_bonds_gained_by_the_rest": {"Si–Si": 1, "Ni–Si": -2}, "its_ligands": "It had none of its 1 ligand, and took 1 from other atoms.", "atoms_tried": 12, "largest_move_of_the_rest_Å": 1.09}, {"leaves_as": "SiO(g)", "its_unpaired_electrons_in_r²SCAN+rVV10": 0, "energy_eV": {"r²SCAN+rVV10": 5.35, "RPBE": 3.82, "rev-vdW-DF2": 4.65}, "methods_on_the_sign": "they agree", "bonds_cut": {"Ni–Si": 7, "Si–Si": 1, "Si–O": 2}, "net_bonds_gained_by_the_rest": {"Ni–Si": 1}, "its_ligands": "It had none of its 1 ligand, and took 1 from other atoms.", "atoms_tried": 12, "largest_move_of_the_rest_Å": 1.25}], "from_the_starting_surface": [{"leaves_as": "Ni(g)", "its_unpaired_electrons_in_r²SCAN+rVV10": 2, "energy_eV": {"r²SCAN+rVV10": 5.79, "RPBE": 5.2, "rev-vdW-DF2": 5.89}, "methods_on_the_sign": "they agree", "bonds_cut": {"Ni–Si": 4}, "atoms_tried": 3, "largest_move_of_the_rest_Å": 0.39, "with_the_rest_in_its_lowest_known_form": {"about": "Another calculation reached a lower structure of the remaining atoms, by taking NiO off the surface with added O (1 in the cell). Getting there from this one may take several hops, which weren't calculated.", "energy_eV": {"r²SCAN+rVV10": 5.63, "RPBE": 5.11, "rev-vdW-DF2": 5.75}}}]}, "the_modified_layer": {"about": "All in r²SCAN+rVV10, as means over each group. For the surface's own atoms, two numbers are the values before and after the modification. Bonds are judged by distance. A back bond joins two of the starting surface's atoms, other than H and terminal groups, and counts as broken once it's 25% longer or another atom has gone into it. ICOHP (more negative for a stronger covalent bond, and not a bond energy) and the bond order ICOBI come from our DFT code's own, still provisional projection, and compare only between bonds of the same elements. Bader's charges are left out where their basins are in doubt. Löwdin's depend on the projection, and show only trends.", "added_atoms": [{"atoms": "14 O, bonded to 2 Si", "height_over_those_Å": 0.6, "Bader_charge_e": -1.66, "Löwdin_charge_e": -0.78, "O–Si": {"length_Å": 1.634, "range_Å": [1.59, 1.67], "ICOHP_eV": -8.61, "ICOBI": 0.75}}, {"atoms": "1 O, bonded to 2 Si, with at least one of those over 0.6 Å above it", "height_over_those_Å": -0.16, "Bader_charge_e": -1.69, "Löwdin_charge_e": -0.82, "O–Si": {"length_Å": 1.67, "ICOHP_eV": -7.85, "ICOBI": 0.66}}, {"atoms": "1 O, bonded to 1 Ni and 2 Si, with at least one of those over 0.6 Å above it", "height_over_those_Å": -0.08, "Bader_charge_e": -1.63, "Löwdin_charge_e": -0.84, "O–Si": {"length_Å": 1.702, "ICOHP_eV": -7.25, "ICOBI": 0.62}, "O–Ni": {"length_Å": 2.034, "ICOHP_eV": -1.6, "ICOBI": 0.16}}], "lowest_and_highest_added_atom_over_the_starting_top_Å": [0.18, 3.28], "mean_distance_to_the_nearest_like_added_atom_Å": {"O": 2.53}, "the_surface's_atoms": [{"atoms": "1 Ni, bonded to 1 O of the added atoms", "rise_Å": -0.88, "Bader_charge_e": [-0.28, -0.07], "change_of_Löwdin_charge_e": 0.07, "back_bonds_an_atom": {"before": 5.0, "kept": 2.0, "broken": 3.0, "new": {"Ni": 1.0, "Si": 1.0}}, "kept_back_bonds": {"to": "Si", "length_Å": [2.309, 2.235], "ICOHP_eV": [-1.82, -2.58], "ICOBI": [0.278, 0.408]}}, {"atoms": "1 Si, bonded to 1 O of the added atoms", "rise_Å": 0.67, "Bader_charge_e": [0.79, 1.11], "change_of_Löwdin_charge_e": 0.41, "back_bonds_an_atom": {"before": 6.0, "kept": 4.0, "broken": 2.0, "new": {"Ni": 1.0}}, "kept_back_bonds": {"to": "Ni", "length_Å": [2.289, 2.482], "ICOHP_eV": [-2.02, -1.79], "ICOBI": [0.276, 0.281]}}, {"atoms": "2 lifted Si, bonded to 2 O of the added atoms", "rise_Å": 2.25, "Bader_charge_e": [0.79, 1.96], "change_of_Löwdin_charge_e": 1.15, "back_bonds_an_atom": {"before": 6.0, "kept": 3.0, "broken": 3.0}, "kept_back_bonds": {"to": "Ni", "length_Å": [2.238, 2.376], "ICOHP_eV": [-2.13, -2.28], "ICOBI": [0.316, 0.343]}}, {"atoms": "5 Si, bonded to 3 O of the added atoms", "rise_Å": 0.82, "Bader_charge_e": [0.28, 2.57], "change_of_Löwdin_charge_e": 1.52, "back_bonds_an_atom": {"before": 5.0, "kept": 2.6, "broken": 2.4}, "kept_back_bonds": {"to": "Ni", "length_Å": [2.335, 2.586], "ICOHP_eV": [-2.17, -1.61], "ICOBI": [0.364, 0.239]}}, {"atoms": "3 lifted Si, bonded to 4 O of the added atoms", "rise_Å": 2.05, "Bader_charge_e": [0.3, 3.34], "change_of_Löwdin_charge_e": 2.11, "back_bonds_an_atom": {"before": 5.0, "kept": 0.0, "broken": 5.0, "new": {"Si": 0.7}}}], "broken_back_bonds_in_the_cell": 45}, "levels_eV": {"work_function_before_and_after": {"r²SCAN+rVV10": [4.78, 5.58], "RPBE": [4.55, 5.31], "rev-vdW-DF2": [4.87, 5.67]}, "its_change": {"r²SCAN+rVV10": 0.79, "RPBE": 0.76, "rev-vdW-DF2": 0.8}}, "other_structures": {"others_that_r²SCAN+rVV10_relaxed_to_within_0.01_to_0.2_eV_a_cell": 1}, "structure": {"about": "Relaxed in r²SCAN+rVV10, in Cartesian Å, and without its 32 deepest atoms.", "cell": [[10.179, 0.0, 0.0], [0.0, 11.095, 0.0], [0.0, 0.0, 26.0]], "added": ["O 5.67 8.61 11.90", "O 8.38 8.57 11.29", "O 4.44 10.84 10.65", "O 0.82 8.90 10.63", "O 6.90 6.56 10.48", "O 9.24 10.88 10.43", "O 3.45 8.44 10.41", "O 1.72 3.99 10.13", "O 1.74 6.55 10.08", "O 6.63 4.13 10.06", "O 2.55 1.41 9.90", "O 7.63 1.70 9.85", "O 0.03 2.07 9.76", "O 5.04 2.06 9.75", "O 6.14 8.97 9.65", "O 9.05 8.84 8.80"], "others": ["Si 6.89 8.11 10.90", "Si 4.79 9.28 10.67", "Si 9.47 9.30 10.33", "Si 1.97 8.15 9.72", "Si 4.02 0.81 9.45", "Si 9.03 1.01 9.37", "Si 1.52 2.54 9.32", "Si 6.46 2.68 9.28", "Si 6.67 5.54 9.21", "Si 1.55 5.27 9.11", "Si 4.01 8.05 7.67", "Ni 6.12 8.70 7.64", "Si 9.67 7.85 7.58", "Ni 4.04 10.53 7.52", "Ni 5.27 6.06 7.48", "Ni 1.80 8.60 7.47", "Ni 9.03 10.71 7.45", "Ni 1.74 3.62 7.34", "Ni 0.20 5.61 7.30", "Ni 6.46 3.79 7.29", "Ni 7.80 6.04 7.28", "Si 3.98 4.03 7.25", "Ni 2.71 6.04 7.22", "Ni 7.66 1.61 7.21", "Si 8.77 3.84 7.18", "Si 1.12 10.73 7.14", "Ni 2.58 1.34 7.10", "Si 6.25 10.88 7.04", "Ni 0.01 1.82 7.01", "Ni 5.08 1.80 7.00", "Si 6.24 7.38 5.79", "Ni 8.37 7.88 5.76", "Si 1.21 7.17 5.70", "Ni 3.32 7.81 5.61", "Ni 0.07 9.39 5.53", "Ni 5.12 9.46 5.42", "Si 4.13 0.55 5.39", "Si 9.24 0.53 5.38", "Ni 2.51 10.12 5.37", "Ni 7.60 10.12 5.35", "Ni 10.13 3.80 5.34", "Si 1.63 2.31 5.33", "Si 4.26 5.83 5.33", "Si 6.72 2.32 5.32", "Si 9.26 5.88 5.28", "Ni 5.00 3.74 5.23", "Ni 2.47 4.49 5.21", "Ni 7.54 4.49 5.20"]}, "run_times": ["r²SCAN+rVV10 relaxation of the starting surface in our DFT code, with other functionals' single points (80 atoms): 3,146 s on 16 vCPUs (Intel Xeon).", "r²SCAN+rVV10 relaxations of a gas in our DFT code, with other functionals' single points, 7 runs (1 to 3 atoms): 29 to 1,726 s each on 8 vCPUs (AMD EPYC).", "r²SCAN+rVV10 relaxations with the treatment undone, in our DFT code (80 atoms): 304 s on 32 vCPUs (Intel Xeon).", "r²SCAN+rVV10 relaxations of the surfaces that products leave behind, in our DFT code, with other functionals' single points, 2 runs (79 to 94 atoms): 815 to 2,975 s each on 32 vCPUs (AMD EPYC, Intel Xeon).", "basin hopping on the learned potentials PET-MAD-XS and PET-MAD-S (1.6), 3 runs (96 atoms): 2,040 to 8,080 s each on 16 vCPUs (AMD EPYC, Intel Xeon).", "random changes to structures, with no calculation: 6 s on 4 vCPUs (Intel Xeon).", "relaxations with a learned potential, and not DFT, 3 runs (96 atoms): 3 to 11 s each on one shared H100.", "r²SCAN+rVV10 relaxations of a coverage's candidates in our DFT code, with other functionals' single points, 2 runs (96 atoms): 1,595 to 6,965 s each on 32 vCPUs (AMD EPYC, Intel Xeon)."]}